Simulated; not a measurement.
{"formula": "Ca2NiPt3Si4", "space_group": "P-4m2", "property": "relaxed structure and formation energy", "method": {"name": "r²SCAN", "program": "dft", "known_error": "On alloys and other crystals with few anions or none in our tests, it missed measured formation enthalpies by 0.05 eV per atom and volumes by 1.5% on average. Its competing phases and elements may have used any of our builds. Put on one zero, their energies agreed within 0.13 meV per atom in nine of ten, but about one magnetic run in fifty ended in another state."}, "notes": ["A learned potential took the relaxation's first steps, and DFT finished it. No distortion of lower symmetry was looked for, except any that an order of spins or orbitals brings, so the crystal may be unstable against one.", "The values with spin–orbit coupling rest on a further run, with no atom moved. All the others leave it out.", "The hull is built from a list of measured and predicted phases of these elements, in the same method. Most of those were relaxed by a learned potential and then loosely by DFT, which in a few left the potential's cell as it was.", "In our tests the cohesive energies of 22 transition metals missed by 0.4 eV per atom on average, and a compound carries its elements' errors in proportion.", "The states at the Fermi level are averaged over about 0.1 eV.", "A label such as Pt1 counts that element's sites, in the structure's order.", "The formation energy is relative to fcc Ca, ferromagnetic fcc Ni, fcc Pt and diamond Si.", "Our list of phases has no other structure of this formula, so none was compared."], "values": {"formation_energy_eV_per_atom": -0.925, "energy_above_hull_meV_per_atom": 0, "cohesive_energy_eV_per_atom": 5.38, "band_gap_eV": 0.0, "states_at_fermi_level_per_eV_per_atom": 0.43, "unenhanced_sommerfeld_coefficient_mJ_per_K2_per_mol_of_atoms": 1.02, "density_g_per_cm3": 8.23, "volume_Å3_per_atom": 16.87, "magnetic_order": "none", "formation_energy_with_spin_orbit_eV_per_atom": -0.919, "band_gap_with_spin_orbit_eV": 0.0, "states_at_fermi_level_with_spin_orbit_per_eV_per_atom": 0.44, "dimensions_of_bonding": 3, "is_polar": false, "nearest_neighbours_Å": {"Ni–Si": 2.4, "Pt–Si": 2.4, "Ca–Pt": 3.16}, "neighbours": {"Ca": "6 Pt (4 at 3.16 and 2 at 3.21 Å), 8 Si (4 at 3.16 and 4 at 3.24 Å) and 2 Ni at 3.21 Å [1 more Si at 3.70 Å]", "Ni": "4 Si at 2.40 Å, 4 Pt at 2.92 Å and 4 Ca at 3.21 Å", "Pt1": "4 Si at 2.40 Å, 4 Ni at 2.92 Å and 4 Ca at 3.21 Å", "Pt2": "5 Si (4 at 2.43 and 1 at 2.44 Å) and 4 Ca at 3.16 Å", "Si1 and Si2": "4 Pt at 2.43 Å, 4 Si at 2.92 Å and 4 Ca at 3.24 Å", "Si3": "2 Ni at 2.40 Å, 3 Pt (2 at 2.40 and 1 at 2.44 Å) and 4 Ca at 3.16 Å [1 more Ca at 3.70 Å]"}, "shortest_distances_of_other_pairs_Å": {"Pt–Pt": 3.89}, "lowest_mixture_of_other_formulas": [{"formula": "CaPt2Si2", "space_group": "P4/nmm", "share_of_atoms": 0.75, "formation_energy_eV_per_atom": -1.013, "structure_is_by_analogy": true}, {"formula": "CaNi2Si2", "space_group": "I4/mmm", "share_of_atoms": 0.25, "formation_energy_eV_per_atom": -0.653, "structure_is_from": "the Materials Project"}], "energy_above_that_mixture_meV_per_atom": -2}, "structure": {"cell": {"a": 4.123, "c": 9.929}, "sites": [["Ca", "2g", 0, 0.5, 0.2485], ["Ni", "1a", 0, 0, 0], ["Pt", "1b", 0.5, 0.5, 0], ["Pt", "2g", 0, 0.5, 0.6299], ["Si", "1c", 0.5, 0.5, 0.5], ["Si", "1d", 0, 0, 0.5], ["Si", "2g", 0, 0.5, 0.8753]], "relaxed_in": "r²SCAN", "before_relaxation": {"source": "a calculated one from the Alexandria database", "space_group": "P-4m2", "cell": {"a": 4.144, "c": 10.039}, "sites": [["Ca", "2g", 0, 0.5, 0.2485], ["Ni", "1a", 0, 0, 0], ["Pt", "1b", 0.5, 0.5, 0], ["Pt", "2g", 0, 0.5, 0.6306], ["Si", "1c", 0.5, 0.5, 0.5], ["Si", "1d", 0, 0, 0.5], ["Si", "2g", 0, 0.5, 0.8751]]}}, "notes_on_the_results": {"notes": ["The relaxed crystal is itself among the listed phases, one from Alexandria.", "No lower state came from starting with parallel or opposed spins."]}, "run_times": {"relaxation_and_ground_state": ["The learned potential PET-OMat, first guess at the structure, which DFT may not use (10 atoms): 9 s on 4 vCPUs (AMD EPYC).", "r²SCAN single point, 10 runs: from 10 s (10 atoms, 196 k-points, light settings) to 53 s (20 atoms, 98 k-points, spin-polarised, light settings) on 4 vCPUs (AMD EPYC), summing to 4.0 min.", "r²SCAN single point (20 atoms, 128 k-points, spin-polarised, light settings): 26 s on 16 vCPUs (AMD EPYC).", "r²SCAN relaxation, 2 runs (10 atoms): 12 s (256 k-points, 6 steps) and 19 s (576 k-points, 5 steps) on 16 vCPUs (AMD EPYC).", "r²SCAN single point with band energies (10 atoms, 256 k-points, bands at 144 k-points): 14 s on 16 vCPUs (AMD EPYC).", "r²SCAN single point with density of states (10 atoms, 147 k-points, 1,176-point k-mesh for the density of states): 21 s on 4 vCPUs (AMD EPYC).", "r²SCAN+SOC single point with density of states (10 atoms, 147 k-points, 1,176-point k-mesh for the density of states): 32 s on 16 vCPUs (AMD EPYC).", "Together these used 45 vCPU-minutes."]}}